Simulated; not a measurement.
{"formula": "TiRh4Zn3", "space_group": "I4/mmm", "property": "relaxed structure and formation energy", "method": {"name": "r²SCAN", "program": "dft", "known_error": "On alloys and other crystals with few anions or none in our tests, it missed measured formation enthalpies by 0.05 eV per atom and volumes by 1.5% on average. Its competing phases and elements may have used any of our builds. Put on one zero, their energies agreed within 0.13 meV per atom in nine of ten, but about one magnetic run in fifty ended in another state."}, "notes": ["A learned potential took the relaxation's first steps, and DFT finished it. No distortion of lower symmetry was looked for, except any that an order of spins or orbitals brings, so the crystal may be unstable against one.", "The hull is built from a list of measured and predicted phases of these elements, in the same method. Most of those were relaxed by a learned potential and then loosely by DFT, which in a few left the potential's cell as it was.", "In our tests the cohesive energies of 22 transition metals missed by 0.4 eV per atom on average, and a compound carries its elements' errors in proportion.", "The states at the Fermi level are averaged over about 0.1 eV.", "A label such as Zn1 counts that element's sites, in the structure's order.", "The formation energy is relative to ω-Ti (lower in r²SCAN than its usual form), fcc Rh and hcp Zn."], "caution": "Some of these results are doubtful; see the notes after them.", "structure": {"cell": {"a": 4.247, "c": 12.001}, "sites": [["Ti", "2a", 0, 0, 0], ["Rh", "8g", 0, 0.5, 0.126], ["Zn", "2b", 0, 0, 0.5], ["Zn", "4e", 0, 0, 0.2515]], "relaxed_in": "r²SCAN", "before_relaxation": {"source": "a calculated one from the Alexandria database", "space_group": "I4/mmm", "cell": {"a": 4.291, "c": 12.148}, "sites": [["Ti", "2a", 0, 0, 0], ["Rh", "8g", 0, 0.5, 0.1256], ["Zn", "2b", 0, 0, 0.5], ["Zn", "4e", 0, 0, 0.2513]]}}, "values": {"formation_energy_eV_per_atom": -0.674, "energy_above_hull_meV_per_atom": 0, "cohesive_energy_eV_per_atom": 4.53, "band_gap_eV": 0.0, "states_at_fermi_level_per_eV_per_atom": 0.45, "unenhanced_sommerfeld_coefficient_mJ_per_K2_per_mol_of_atoms": 1.07, "density_g_per_cm3": 10.06, "volume_Å3_per_atom": 13.53, "magnetic_order": "none", "dimensions_of_bonding": 3, "is_polar": false, "nearest_neighbours_Å": {"Rh–Zn": 2.58, "Ti–Rh": 2.61}, "neighbours": {"Ti": "8 Rh at 2.61 Å and 6 Zn (4 at 3.00 and 2 at 3.02 Å)", "Rh": "6 Zn (2 at 2.58, 2 at 2.60 and 2 at 2.61 Å), 2 Ti at 2.61 Å and 6 Rh (1 at 2.98, 4 at 3.00 and 1 at 3.02 Å)", "Zn1": "8 Rh at 2.61 Å, 2 Zn at 2.98 Å and 4 Ti at 3.00 Å", "Zn2": "8 Rh (4 at 2.58 and 4 at 2.60 Å), 5 Zn (1 at 2.98 and 4 at 3.00 Å) and 1 Ti at 3.02 Å"}, "lowest_mixture_of_other_formulas": [{"formula": "TiRh3Zn2", "space_group": "Cmmm", "share_of_atoms": 0.5, "formation_energy_eV_per_atom": -0.743, "structure_is_from": "Alexandria"}, {"formula": "TiRh6Zn5", "space_group": "Cmmm", "share_of_atoms": 0.5, "formation_energy_eV_per_atom": -0.604, "structure_is_from": "Alexandria"}], "energy_above_that_mixture_meV_per_atom": -1}, "notes_on_the_results": {"notes": ["Another structure of this formula, one from OQMD in space group P4/mmm, lies 4 meV per atom below the crystal, which counts as a tie, and has nearly the same volume.", "No lower state came from starting with parallel spins."]}, "run_times": {"relaxation_and_ground_state": ["The learned potential PET-MAD, first guess at the structure, which DFT may not use (8 atoms): 11 s on 4 vCPUs (AMD EPYC).", "r²SCAN single point, 5 runs (8 atoms): from 6 s (288 k-points, light settings) to 13 s (800 k-points) on 4 vCPUs (AMD EPYC), summing to 51 s.", "r²SCAN relaxation (8 atoms, 400 k-points, 5 steps): 16 s on 4 vCPUs (AMD EPYC).", "r²SCAN single point with band energies (8 atoms, 400 k-points, bands at 184 k-points): 19 s on 4 vCPUs (AMD EPYC).", "Together these used 6.5 vCPU-minutes."]}}